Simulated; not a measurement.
{"formula": "AgNO3", "space_group": "R3c", "property": "phonon spectrum", "method": {"name": "harmonic phonons by finite displacements in r²SCAN", "program": "The DFT code for the forces and phonopy 4.13 for the interpolation, with our own scripts for the force constants and sums", "known_error": "In our tests of r²SCAN on insulators without moments, the highest optical frequency at Γ, without any longitudinal shift, was typically 1.3% from the measured one (91 crystals) and the entropy at 298 K 1.2% (62), with nine in ten within about 6 and 4%, but one soft polar mode was 30% too low."}, "notes": ["The force constants are from frozen waves at 4 distinct wavevectors, on a superlattice that is at least 10 Å across.", "The LO–TO splitting is from Born charges and ε∞ found by perturbation theory with r²SCAN.", "The optical frequencies at Γ are without the shift of the longitudinal modes.", "The sums over the modes are given whether or not the crystal survives to each temperature, and leave out anharmonicity and thermal expansion.", "An instability between the calculated wavevectors could be missed, as could a weak one to a uniform strain.", "The Debye temperature is that of a Debye spectrum with the same mean frequency, and can lie far from the usual one, which rests on the sound waves.", "Wavevectors q are in the reciprocal axes of the conventional cell.", "The remaining notes are on the crystal's structure and ground state.", "r²SCAN puts Cu's and Ag's filled d levels too high, so such a compound's gap is typically 0.8 to 1.5 eV too narrow, and can close."], "caution": "Some of these results are doubtful; see the notes after them.", "structure": {"cell": {"a": 5.155, "c": 16.388}, "sites": [["Ag", "6a", 0, 0, 0], ["N", "6a", 0, 0, 0.2246], ["O", "18b", 0.1263, 0.3981, 0.3907]], "relaxed_in": "r²SCAN", "starting_structure": "a calculated one from the Materials Project"}, "values": {"has_imaginary_modes": false, "highest_frequency_cm-1": 1420, "optical_frequencies_at_gamma_cm-1": [59, 59, 60, 74, 95, 95, 126, 126, 157, 175, 175, 191, 191, 198, 223, 718, 718, 722, 722, 785, 787, 1053, 1055, 1317, 1317, 1342, 1342], "highest_longitudinal_frequency_at_gamma_cm-1": 1420, "frequencies_at_zone_boundary_cm-1": {"q = (0, 1/2, 1)": [32, 40, 41, 54, 60, 72, 88, 113, 114, 125, 133, 162, 166, 191, 195, 198, 214, 216, 718, 720, 720, 722, 784, 785, 1051, 1052, 1319, 1341, 1364, 1404], "q = (0, 0, 3/2)": [36, 36, 36, 36, 63, 63, 117, 117, 117, 117, 128, 128, 181, 181, 181, 181, 214, 214, 720, 720, 720, 720, 786, 786, 1054, 1054, 1329, 1329, 1329, 1329], "q = (1/2, 0, 1/2)": [39, 39, 46, 46, 63, 63, 87, 87, 125, 125, 153, 153, 178, 178, 195, 195, 214, 214, 719, 719, 721, 721, 785, 785, 1051, 1051, 1338, 1338, 1386, 1386]}, "dispersion_cm-1": {"(ζ, 0, 0)": {"ζ = 0": [0, 0, 0, 59, 59, 60, 74, 95, 104, 126, 137, 157, 175, 181, 191, 198, 201, 223, 718, 718, 722, 722, 785, 787, 1053, 1055, 1317, 1340, 1342, 1420], "ζ = 3/4*": [11, 30, 39, 60, 68, 73, 100, 101, 120, 127, 140, 141, 170, 185, 190, 196, 210, 211, 716, 719, 722, 723, 785, 785, 1052, 1052, 1326, 1341, 1362, 1369], "ζ = 3/2": [32, 40, 41, 54, 60, 72, 88, 113, 114, 125, 133, 162, 166, 191, 195, 198, 214, 216, 718, 720, 720, 722, 784, 785, 1051, 1052, 1319, 1341, 1364, 1404]}, "(ζ, ζ, 0)": {"ζ = 0": [0, 0, 0, 59, 59, 60, 74, 95, 104, 126, 137, 157, 175, 181, 191, 198, 201, 223, 718, 718, 722, 722, 785, 787, 1053, 1055, 1317, 1340, 1342, 1420], "ζ = 1/3*": [36, 42, 49, 52, 63, 69, 84, 91, 125, 135, 149, 151, 167, 182, 188, 205, 213, 219, 719, 719, 721, 721, 785, 785, 1051, 1051, 1335, 1339, 1382, 1386], "ζ = 1/2": [32, 40, 41, 54, 60, 72, 88, 113, 114, 125, 133, 162, 166, 191, 195, 198, 214, 216, 718, 720, 720, 722, 784, 785, 1051, 1052, 1319, 1341, 1364, 1404]}, "(0, 0, ζ)": {"ζ = 0": [0, 0, 0, 59, 59, 74, 95, 95, 97, 126, 126, 157, 175, 175, 191, 191, 209, 223, 718, 718, 722, 722, 785, 787, 1053, 1055, 1317, 1317, 1342, 1342], "ζ = 3/4*": [18, 18, 39, 52, 52, 72, 102, 102, 106, 125, 125, 149, 176, 176, 188, 188, 210, 220, 719, 719, 722, 722, 785, 786, 1053, 1055, 1320, 1320, 1339, 1339], "ζ = 3/2": [36, 36, 36, 36, 63, 63, 117, 117, 117, 117, 128, 128, 181, 181, 181, 181, 214, 214, 720, 720, 720, 720, 786, 786, 1054, 1054, 1329, 1329, 1329, 1329]}}, "density_of_states": {"bin_width_cm-1": 100, "percent_of_modes": [25, 27, 8, 0, 0, 0, 0, 20, 0, 0, 7, 0, 0, 12, 1]}, "mean_frequency_cm-1": 472, "mean_frequency_by_element_cm-1": {"Ag": 72, "N": 906, "O": 461}, "debye_temperature_of_the_mean_frequency_K": 906, "widest_gap_cm-1": 493, "branch_groups": [{"branches": 18, "range_cm-1": [0, 223], "kinetic_energy_percent": {"O": 59, "Ag": 33}}, {"branches": 4, "range_cm-1": [716, 723], "kinetic_energy_percent": {"O": 94}}, {"branches": 2, "range_cm-1": [784, 787], "kinetic_energy_percent": {"N": 76, "O": 24}}, {"branches": 2, "range_cm-1": [1051, 1055], "kinetic_energy_percent": {"O": 100}}, {"branches": 4, "range_cm-1": [1316, 1420], "kinetic_energy_percent": {"N": 72, "O": 28}}], "zero_point_energy_meV_per_atom": 87.8, "vibrational_free_energy_meV_per_atom": {"50 K": 87, "100 K": 82, "200 K": 66, "298 K": 41, "600 K": -64, "1000 K": -256}, "vibrational_entropy_J_per_K_mol_atoms": {"50 K": 5.1, "100 K": 11.4, "200 K": 20.4, "298 K": 26.7, "600 K": 40.0, "1000 K": 51.4}, "isochoric_heat_capacity_J_per_K_mol_atoms": {"50 K": 6.8, "100 K": 11.4, "200 K": 14.6, "298 K": 16.8, "600 K": 21.2, "1000 K": 23.3}, "isochoric_specific_heat_at_298_K_J_per_g_K": 0.495, "mean_on_site_force_constant_N_per_m": {"Ag": 48, "N": 876, "O": 356}, "rms_displacement_along_one_axis_at_298_K_Å": null, "rms_displacement_along_one_axis_at_0_K_Å": null, "rms_displacement_by_axis_at_298_K_Å": null}, "measured": ["Measured on AgNO3 (Pbca): heat capacity 93.1 J/(mol K), or 18.6 J/(K·mol of atoms) (298 K).", "Measured on AgNO3 (Pbca): heat capacity 93.05 J/(mol K) (298 K).", "Measured on AgNO3 (Pbca): standard entropy 140.9 J/(mol K) (298.15 K, evaluated compilation).", "Measured on AgNO3 (II, Pbca): standard entropy 33.68 cal/(mol K) (298 K)."], "ground_state": {"method": "r²SCAN", "program": "dft", "energy_above_hull_meV_per_atom": 0, "magnetic_order": "none"}, "notes_on_the_results": {"notes": ["No mode is imaginary at the wavevectors that were calculated. Between them the interpolation dips to 14i cm⁻¹ in a few modes, which is probably its own error. Calculated directly at q = (1/6, 0, 1/6), where it gave 13i, the lowest mode is 15 cm⁻¹.", "The zone's boundary is listed only where a wave doubles the cell. The softest mode there has 69% of its kinetic energy on Ag and 24% on O, and moves the atoms mostly perpendicular to c.", "The displacements are unsettled and may be far off, and the sums at 50 to 200 K are less sure than the rest, since they rest on the longest waves, which the interpolation makes too soft.", "The dispersion's lines are in the reciprocal axes of the conventional cell, and run from Γ up to the wave that doubles the primitive cell. A point with * is interpolated, which is least sure for the lowest branches, and can make a real mode imaginary. At ζ = 0 the longitudinal modes have their shift for that direction. Here the interpolation may well make the lowest modes too soft."]}, "run_times": {"this_property": ["r²SCAN single point, 12 runs (10 atoms): from 10 s to 24 s (both of those: 200 k-points) on 4 vCPUs (AMD EPYC), summing to 4.0 min.", "r²SCAN single point, 50 runs: from 11 s (20 atoms, 100 k-points) to 1.9 min (60 atoms, 36 k-points) on 16 vCPUs, summing to 25 min.", "r²SCAN DFPT permittivity and Born charges with their ground state (10 atoms, 128 k-points, further k-points of its own for the field's response): 12 s on 4 vCPUs (AMD EPYC 9R14).", "phonopy, phonon spectrum and thermal properties from given force constants (10 atoms): 3 s on 4 vCPUs (AMD EPYC).", "phonopy, phonon density of states from given force constants (10 atoms): 3 s on 4 vCPUs (AMD EPYC).", "phonopy, phonon dispersion from given force constants (10 atoms): 2 s on 4 vCPUs (AMD EPYC).", "Together these used 6.9 vCPU-hours."]}}